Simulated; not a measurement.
{"formula": "Ba2LaBiO6", "space_group": "C2/m", "property": "point defect", "of": {"defect": "Bi on La's site"}, "method": {"name": "HSE06 supercell at one k-point, with the atoms held where r²SCAN left them after a search in PBEsol, and corrected for its size", "program": "VASP 6.6.1, with our DFT code for the band gap and the permittivities, and pydefect 0.10.1 for the correction", "known_error": "This sort of defect wasn't checked systematically, but donors' levels deeper than 0.1 eV were 0.3 eV from measured ones on average, and anion vacancies' 0.5 eV."}, "notes": ["Charges from +2 to 0 were calculated, in a supercell of 60 atoms whose images lie 10.7 Å apart. There, at one mean-value k-point, away from Γ, VASP relaxed eight defect structures with PBEsol, and then, with r²SCAN, the best at each charge that the defect held. A relaxation stops, often at its first step in the second functional, once it is predicted to gain under 4 meV more in the first or 8 meV in the second, and that gain is counted. One that runs out of steps may have up to 50 meV left. The size correction (after Kumagai and Oba) uses a static permittivity of 19 to 29 by axis.", "In such a compound of Bi, HSE06's gap may be too wide as well as too narrow, and the levels' depths err with it.", "The remaining notes are on the crystal's structure and ground state.", "The gap in r²SCAN is typically 20 to 30% too narrow, by our tests."], "caution": "Some of these results are doubtful; see the notes after them.", "structure": {"cell": {"a": 10.715, "b": 6.205, "c": 6.27, "beta": 125.11}, "sites": [["Ba", "4i", 0.2475, 0, 0.739], ["La", "2a", 0, 0, 0], ["Bi", "2d", 0, 0.5, 0.5], ["O", "4i", 0.266, 0, 0.1887], ["O", "8j", 0.043, 0.2613, 0.3099]], "relaxed_in": "r²SCAN", "starting_structure": "a calculated one from the Materials Project"}, "values": {"host_band_gap_eV": 3.5, "stable_charges": [2, 0], "further_charges_may_be_stable": true, "transition_levels": [{"charges": "+2/0", "above_valence_band_eV": 1.65, "below_conduction_band_eV": 1.85}]}, "ground_state": {"method": "r²SCAN", "program": "our DFT code", "energy_above_hull_meV_per_atom": 0, "magnetic_order": "none"}, "notes_on_the_results": {"notes": ["VASP then ran HSE06 on three of the defect's structures and on the perfect cell, with the atoms held. Those are the states that were stable in r²SCAN or might become so, and the hybrid hasn't tested any other charge. The valence-band top is the perfect cell's highest level, moved by r²SCAN's step from its k-point to the true top, and the gap of 3.5 eV is HSE06's by our DFT code. These values leave out spin–orbit coupling, which narrows the ground state's gap by 0.03 eV.", "As the Fermi level rises through the gap, the defect's charge goes from +2 to 0. (+2/0) lies 1.65 eV above the valence-band top and 1.85 eV below the conduction-band bottom. It takes more than one electron at once (negative U), and there the charge +1 lies 0.20 eV higher. No negative state was found to be stable in the gap.", "Counting from the valence-band top, the study from r²SCAN's energies, in the same gap, has (+2/0) at 1.75 eV.", "At a charge of +2, it has 6 O at 2.15 Å, where La had 6 O at 2.37 Å. At a charge of 0, it has 6 O at 2.32 Å, where La had 6 O at 2.37 Å.", "No run was made at a negative charge, since the search stops where PBEsol shows no level of the defect's own for more electrons, so such a state isn't ruled out.", "Places off the site weren't searched at a charge of +2, and so small an ion may lie lower at one. Only the nearest neighbours are listed, so longer bonds may be left out."]}, "run_times": {"this_property": ["Our DFT code, r²SCAN single point (10 atoms, 60 k-points): 8 s on 4 vCPUs (AMD EPYC).", "Our DFT code, HSE06 single point with band energies (10 atoms, 60 k-points, bands at 6 k-points): 86 s on 16 vCPUs (AMD EPYC).", "Our DFT code, r²SCAN single point with band energies (10 atoms, 5×5×5 k-mesh, bands at 4 k-points): 12 s on 4 vCPUs (AMD EPYC).", "Our DFT code, r²SCAN DFPT Γ-point phonons, permittivity and Born charges with their ground state (10 atoms, 96 k-points, further k-points of its own for the field's response): 30 s on 16 vCPUs (AMD EPYC).", "pydefect, finite-size charge corrections, 7 runs: 2 to 3 s each on 4 vCPUs, summing to 15 s.", "Its runs, timed or not, include those on the perfect crystal, and the semilocal search for the defect's structures."]}}